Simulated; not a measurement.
{"formula": "RbBeP", "space_group": "C2/m", "property": "refractive index and optical absorption", "method": {"name": "r²SCAN+rVV10 by independent particles, moved to HSE06's gap, without excitons, local fields, phonons or spin–orbit coupling", "program": "dft", "known_error": "In our tests on 54 crystals with direct gaps over 1.2 eV, it missed the refractive index measured below the gap by 3% on average, while Abbe numbers were about a quarter too high, and absorption near the edge was often only half the measured."}, "notes": ["The onsets share the error of HSE06's gap. In our tests on 150 semiconductors to which it gave 1 to 4 eV, HSE06 missed the measured gap by 0.3 eV on average, and was up to about 1 eV too narrow in ionic ones.", "The remaining notes are on the crystal's structure and ground state.", "The gap in r²SCAN+rVV10 is typically 20 to 30% too narrow, by our tests."], "structure": {"cell": {"a": 13.14, "b": 3.727, "c": 6.168, "beta": 105.83}, "sites": [["Rb", "4i", 0.0887, 0, 0.3107], ["Be", "4i", 0.2152, 0, 0.9174], ["P", "4i", 0.3567, 0, 0.1931]], "relaxed_in": "r²SCAN+rVV10", "starting_structure": "a calculated one from the Alexandria database"}, "values": {"refractive_index_at_long_wavelengths": 2.32, "electronic_permittivity": 5.37, "refractive_index_at_589_nm": 2.53, "refractive_index_at_589_nm_by_polarisation": {"at 31° from c": 2.16, "at 47° from a": 2.59, "along b": 2.78}, "birefringence_at_long_wavelengths": 0.429, "birefringence_at_589_nm": 0.621, "abbe_number": 7.0, "onset_of_direct_absorption_at_1_per_μm_eV": 3.05, "onset_above_band_gap_eV": 0.34, "onset_of_direct_absorption_at_10_per_μm_eV": 3.1, "direct_absorption_at_589_nm_per_μm": 0, "efficiency_of_an_ideal_solar_cell_0.5_μm_thick_by_direct_absorption_percent": 4.6}, "ground_state": {"method": "r²SCAN+rVV10", "program": "dft", "energy_above_hull_meV_per_atom": 0, "magnetic_order": "none"}, "notes_on_the_results": {"notes": ["Every transition is moved up by 0.39 eV, which makes the least direct gap 2.80 eV, as in HSE06. The band gap in HSE06 is 2.71 eV, and without phonons nothing is absorbed between the two.", "The transition across r²SCAN+rVV10's least direct gap, at Γ, is weak: its Kane energy 2|p|²/m is 0.15 eV, as a mean over polarisations. The first transition at that point whose mean Kane energy is 1 eV or more lies 0.28 eV higher.", "Some polarisation reaches 1 per μm at 2.88 eV, and at 3.12 eV all of them do, a spread of 0.24 eV. The first polarisation lies along b and the last at 32° from c, 90° apart.", "Up to 10 eV, the mean ε₂, smoothed by 0.1 eV, has peaks of 5.9 at 4.0 eV and 7.2 at 5.9 eV.", "Sunlight (AM1.5G) offers 3.9 mA/cm² above the band gap of 2.71 eV, of which a film 500 nm thick on a mirror, with no reflection at its front, absorbs 2.1 by direct transitions. With only the radiative loss of a perfect absorber with that gap, a film's efficiency would be 4.6%."]}, "run_times": {"this_property": ["HSE06 single point with band energies (6 atoms, 72 k-points, bands at 8 k-points): 10 s on 16 vCPUs (Intel Xeon).", "r²SCAN+rVV10 single point with independent-particle optics (6 atoms, 135 k-points, 44 bands, k·p interpolation between the k-points): 33 s on 4 vCPUs (Intel Xeon).", "r²SCAN+rVV10 single point with independent-particle optics (6 atoms, 135 k-points, 1 k-point for the optics, 12 empty bands): 18 s on 4 vCPUs (Intel Xeon).", "Together these used 6.1 vCPU-minutes."]}}